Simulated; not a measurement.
{"series": "Guests put into the same voids of amorphous W₂N, in which only the guest changes", "guest": "K", "host": "amorphous W₂N", "what": "One extra K atom, put in turn into each cell's roomiest void and the roomiest that lies 4.5 Å or more from that, and the lowest way that was found out of the place in which it comes to rest. That can be the site of a host atom, which it has pushed away. These are single hops, often uphill or with neighbours moving too, and not a path across the film.", "method": "Plane-wave PAW DFT in our DFT code, in neutral cells at the host's own lattice, with a Gaussian smearing of 0.1 eV and no vibrational terms. r²SCAN relaxed the atoms to about 0.025 eV/Å, and ran climbing-image elastic bands to 0.06, at the one k-point (¼, ¼, ¼) and without the program's default test that a top has only one unstable direction. Its energies are single points with a search for lower electronic states, on a shifted 2×2×2 mesh, with a smooth cutoff centred on 510 eV, and are extrapolated to no smearing. PBEsol and RPBE have the same structures, scaled to the host's volume in that functional, with no relaxation or search of their own, so a very low barrier can come out negative. They start from r²SCAN's state, or for a foreign guest from V to Ni afresh, with a moment on it.", "search": "The learned potential PET-MAD-S 1.6 let the guest fall, up to six times, to any lower state that it found within 2 Å or behind a barrier under 0.3 eV. It then pulled it in up to 16 directions until it rested in a well 2 Å or more away, and relaxed up to six of those paths. r²SCAN ran up to four of the lowest. From r²SCAN's start, another learned potential then made bands to up to 32 points around the guest, and r²SCAN ran up to three of the lowest. Where r²SCAN met a lower start, both searches proposed again from there, for up to six rounds in all. r²SCAN's lowest band from the last start that moves the guest 1.8 Å or more is given, with any that ends in a well preferred.", "definitions": "The solution energy is the cell's with the guest, less the host's and that of an atom of the guest's element. Where the host relaxed to a lower state once the guest was taken out, that state is the reference (host_settled_by_eV). The barrier is the path's top over its start, and the top over the element is the sum of those two. Any settling of the glass along the path counts in its top and end. Where the guest's resting place includes the chief moves of a still lower state, which the same cell reached once a guest was taken out in another run, that one is the reference (host_settled_in_another_run_by_eV). An element's reference is its crystal, relaxed in each functional: body-centred cubic K. A rate is (kT/h) exp(−barrier/kT), with that prefactor assumed, for a guest that is already at the start. It ignores the hop back, and so is no rate of diffusion. Neighbours lie within 0.45 Å of the sum of the two covalent radii. Charges and volumes are Bader's, and are null where the program warned of unstable basins at or beside the guest, and for Be, whose charges proved erratic. Moments are Hirshfeld's, and in a host that is otherwise no magnet a small one on the cell alone may be an artefact. atoms_near lists those within 3.6 Å of the guest, by their x, y and z from it in Å. band is at the one k-point, and gives each image's distance of the guest from its start in Å, and its energy in eV. Of the other bands, an unfinished one was usually stopped as too high, so its top is no saddle, and one to no well ends under 0.05 eV below its top. band's_warnings are the program's own codes. estimated_change_at_a_relaxed_volume_eV comes from the pressures and the bulk modulus, and isn't included in any value.", "lab_check": "This missed its check. It rests on three loose measurements of Cu's activation energy, with a mark of 25% on average. The last probably includes the energy of solution, and our mean top over the element is 58% under it. We found no value that we could use for amorphous Ta–N, Ta–Si–N, Ti–Si–N, W–N or a carbide. In 32 scored cases in metallic glasses the same barrier was on average 53% off, and too low in all. So these single hops' barriers and rates shouldn't be taken for those of long-range diffusion. No solution energy was checked.", "known_errors": "Sites differ, so in nitrides and carbides a case's mean solution energy has a standard error of about 0.24 eV (34% of its typical size), and its mean barrier one of 0.23 eV (18%). In other hosts those are 0.16 eV (26%) and 0.18 eV (16%). A missed path leaves a barrier too high, and a missed site leaves a solution energy too high and usually its barrier too low. A settling of the glass that no run exposed counts as binding, and leaves a solution energy too low. The later rounds of the search lowered the first round's top by over 0.1 eV in 161 of 791 voids. In 5% of hops the motion across the top is chiefly the host's, so the barrier of the guest's own step may differ. In 15 cases, a search twice as hard from another seed moved 90 solution energies by a mean of 0.24 eV (31% of their mean size): 22 down and 14 up by over 0.1 eV, and at worst by 2.0. It moved 88 barriers by a mean of 0.29 eV (22% of their mean size): 22 down and 24 up by over 0.1 eV, and at worst by 2.5. It moved those 15 cases' mean barriers by a mean of 0.16 eV (12% of their mean size). Going from the one k-point to the mesh moved 1309 barriers of voids and vacancies by a mean of 0.05 eV (5% of their mean size), and a 3×3×3 mesh then moved 16 voids' barriers by a mean of 0.02 eV (1% of their mean size). VASP's r²SCAN, on the same structures, differed from 23 barriers by a mean of 0.005 eV (0.5% of their mean size). The test of a top's order left 13 voids' barriers unchanged, 12 of them in metallic glasses. Three more, in trial cells of nitrides, gave no comparison, as the repeat found a lower start. No larger cell was tried.", "the_host": {"cells": "3 periodic cells with no surface, chosen from four or five for a low energy and no strong Bragg peak, though so small a cell can be partly ordered or demixed. Learned potentials quenched them from the melt (PET-MAD-S 1.6 at about 300 K/ps), with springs to keep hot anions from pairing. The learned PET-MAD-S 1.6 annealed each briefly and kept whichever of 520 or more local disturbances, swaps of unlike atoms among them, lowered it, and r²SCAN relaxed it to about zero stress. Such a glass can still settle further, and a deposited film can be more porous, less pure or crystalline.", "atoms_in_a_cell": {"N": 36, "W": 72}, "in_r²SCAN_without_spin": {"density_g_cm3": 16.05, "one_cell's_rough_bulk_modulus_GPa": 280, "states_at_the_Fermi_level_per_eV_and_atom": 0.44, "mean_Bader_charges_e": {"N": -1.51, "W": 0.76}}}, "over_the_voids": {"solution_energy_eV": {"count": 6, "mean": {"r²SCAN": 1.42, "PBEsol": 1.49, "RPBE": 1.82}, "r²SCAN's_range": [0.12, 2.96], "r²SCAN's_standard_error": 0.43, "methods'_agreement_beyond_0.05_eV": {"on_each_member's_sign": {"agree": 6, "disagree": 0}, "on_each_pair's_order": {"agree": 14, "disagree": 1}}}, "barrier_eV": {"count": 4, "mean": {"r²SCAN": 3.77, "PBEsol": 3.65, "RPBE": 3.42}, "r²SCAN's_range": [5.72], "r²SCAN's_standard_error": 0.72, "methods'_agreement_beyond_0.05_eV": {"on_each_member's_sign": {"agree": 4, "disagree": 0}, "on_each_pair's_order": {"agree": 6, "disagree": 0}}}, "top_over_the_element_eV": {"count": 4, "mean": {"r²SCAN": 5.35, "PBEsol": 5.32, "RPBE": 5.36}, "r²SCAN's_range": [3.39, 6.95], "r²SCAN's_standard_error": 0.88, "methods'_agreement_beyond_0.05_eV": {"on_each_member's_sign": {"agree": 4, "disagree": 0}, "on_each_pair's_order": {"agree": 5, "disagree": 0, "too_close_to_tell": 1}}}}, "voids": [{"cell": 1, "barrier_eV": {"PBEsol": 2.38, "RPBE": 2.08}, "end_over_start_eV": {"PBEsol": 2.28, "RPBE": 2.02}, "log10_of_the_hop's_rate_per_s": {"100 °C": {"r²SCAN": -20.8, "PBEsol": -19.3, "RPBE": -15.2, "spread": 5.6}, "400 °C": {"r²SCAN": -5.5, "PBEsol": -4.7, "RPBE": -2.4, "spread": 3.1}}, "in_r²SCAN": {"start's_distance_from_the_void_Å": 1.0, "at_the_start": {"neighbours": {"N": {"count": 5, "shortest_Å": 2.37, "mean_Å": 2.63}, "W": {"count": 15, "shortest_Å": 2.77, "mean_Å": 3.46}}, "charge_e": 0.67, "volume_Å³": 13.9, "moment_μB": 0.0, "atoms_near": "N 0.20 2.27 -0.65; N 0.54 -0.24 -2.50; N 1.61 -2.04 -0.32; N -1.00 -0.26 2.45; W -0.51 -2.14 1.68; N 1.34 1.49 2.13; W 2.22 -0.89 -1.84; W -1.23 2.80 0.67; W -2.84 -0.40 1.47; W 1.38 1.85 -2.30; N -1.28 -2.57 -1.54; W 0.93 -0.17 3.23; N -2.20 1.61 -2.02; W 2.34 -1.91 1.59; W 1.68 2.91 0.71; W -2.86 -1.62 -1.11; W -3.18 1.39 -0.28; W -1.04 0.64 -3.31"}, "host_atoms_displaced_over_1_Å_at_the_start": {}, "rise_in_the_cell's_pressure_on_insertion_GPa": 2.66, "estimated_change_at_a_relaxed_volume_eV": {"solution_energy": -0.11, "barrier": -0.29}, "at_the_top": {"neighbours": {"N": {"count": 5, "shortest_Å": 2.42, "mean_Å": 2.63}, "W": {"count": 11, "shortest_Å": 2.87, "mean_Å": 3.46}}, "charge_e": 0.7, "volume_Å³": 15.4, "moment_μB": 0.0, "atoms_near": "N 2.24 -0.31 -0.86; N -0.84 -0.73 -2.29; N -0.44 1.47 2.04; N -2.72 -0.28 0.15; N 1.84 -1.64 1.47; W -2.24 1.47 1.05; W 0.89 -0.34 2.81; W 1.21 -1.90 -1.95; W -2.50 0.42 -1.76; W 3.07 0.03 0.95; N -1.23 -2.81 1.46; N 1.06 1.54 -2.92"}, "moving_most_across_the_top": "the guest", "at_the_end": {"neighbours": {"N": {"count": 6, "shortest_Å": 2.47, "mean_Å": 2.62}, "W": {"count": 13, "shortest_Å": 2.86, "mean_Å": 3.46}}, "charge_e": 0.69, "volume_Å³": 14.2, "moment_μB": 0.0}, "jump_Å": 2.79, "neighbours_left_behind": 13, "other_atoms_that_moved_over_1_Å": ["W 1.9", "N 1.7"], "band": [[0.0, 0.0], [0.0, 0.13], [0.2, 1.35], [0.3, 1.22], [0.3, 1.31], [0.3, 1.63], [0.3, 1.12], [0.3, 1.43], [0.8, 1.77], [2.0, 2.56], [2.8, 2.39]], "other_bands'_tops_eV": ["2.56", "3.82 (unfinished)"], "moved_with_spin": false, "rise_in_the_cell's_pressure_from_start_to_top_GPa": 2.34}}, {"cell": 1, "solution_energy_eV": {"r²SCAN": 0.5, "PBEsol": 0.19, "RPBE": 0.88}, "barrier_eV": {"r²SCAN": 2.89, "PBEsol": 2.95, "RPBE": 2.62}, "top_over_the_element_eV": {"r²SCAN": 3.39, "PBEsol": 3.14, "RPBE": 3.5}, "end_over_start_eV": {"r²SCAN": 2.57, "PBEsol": 2.73, "RPBE": 2.38}, "log10_of_the_hop's_rate_per_s": {"100 °C": {"r²SCAN": -26.1, "PBEsol": -27.0, "RPBE": -22.5, "spread": 4.5}, "400 °C": {"r²SCAN": -8.5, "PBEsol": -9.0, "RPBE": -6.5, "spread": 2.5}}, "in_r²SCAN": {"start's_distance_from_the_void_Å": 1.1, "at_the_start": {"neighbours": {"N": {"count": 6, "shortest_Å": 2.61, "mean_Å": 2.67}, "W": {"count": 10, "shortest_Å": 2.92, "mean_Å": 3.29}}, "charge_e": 0.69, "volume_Å³": 14.3, "moment_μB": 0.0, "atoms_near": "N 0.90 -2.35 0.70; N 0.35 1.62 -2.04; N -2.12 -1.36 0.76; N 0.32 -1.30 -2.31; N 2.54 0.44 -0.89; N -1.10 1.01 2.35; W -2.14 -1.59 -1.20; W 1.59 2.42 -0.68; W -2.75 0.60 1.27; W 2.04 -1.24 1.98; W 0.87 -2.92 -1.28; N -2.17 -0.04 -2.49; W 3.06 1.02 1.11; W -0.95 3.03 1.29; W -0.34 0.31 -3.44; W 0.57 1.28 3.25"}, "host_atoms_displaced_over_1_Å_at_the_start": {"N": 2, "W": 2}, "rise_in_the_cell's_pressure_on_insertion_GPa": 2.25, "estimated_change_at_a_relaxed_volume_eV": {"solution_energy": -0.08, "barrier": -0.25}, "at_the_top": {"neighbours": {"N": {"count": 6, "shortest_Å": 2.38, "mean_Å": 2.62}, "W": {"count": 11, "shortest_Å": 2.75, "mean_Å": 3.23}}, "charge_e": 0.63, "volume_Å³": 13.5, "moment_μB": 0.0}, "moving_most_across_the_top": "N, 2.7 Å from the guest", "at_the_end": {"neighbours": {"N": {"count": 6, "shortest_Å": 2.42, "mean_Å": 2.65}, "W": {"count": 11, "shortest_Å": 2.69, "mean_Å": 3.21}}, "charge_e": 0.62, "volume_Å³": 13.5, "moment_μB": 0.0}, "jump_Å": 2.51, "neighbours_left_behind": 10, "other_atoms_that_moved_over_1_Å": ["N 1.5", "N 1.3", "N 1.1"], "band": [[0.0, 0.0], [0.1, 0.37], [0.1, 0.65], [0.2, 0.46], [0.2, 0.54], [0.3, 0.97], [1.1, 1.77], [1.9, 2.64], [2.4, 3.07], [2.5, 2.87], [2.5, 2.88]], "band's_warnings": ["neb_end_point"], "other_bands'_tops_eV": ["4.50 (unfinished)"], "moved_with_spin": false, "rise_in_the_cell's_pressure_from_start_to_top_GPa": 2.28}}, {"cell": 2, "solution_energy_eV": {"r²SCAN": 1.0, "PBEsol": 1.47, "RPBE": 1.36}, "barrier_eV": {"r²SCAN": 5.72, "PBEsol": 5.57, "RPBE": 5.17}, "top_over_the_element_eV": {"r²SCAN": 6.72, "PBEsol": 7.03, "RPBE": 6.53}, "end_over_start_eV": {"r²SCAN": 5.38, "PBEsol": 5.2, "RPBE": 5.02}, "log10_of_the_hop's_rate_per_s": {"100 °C": {"r²SCAN": -64.4, "PBEsol": -62.3, "RPBE": -56.9, "spread": 7.5}, "400 °C": {"r²SCAN": -29.7, "PBEsol": -28.6, "RPBE": -25.5, "spread": 4.2}}, "host_settled_in_another_run_by_eV": {"r²SCAN": 0.53}, "in_r²SCAN": {"start's_distance_from_the_void_Å": 0.9, "at_the_start": {"neighbours": {"N": {"count": 9, "shortest_Å": 2.6, "mean_Å": 2.78}, "W": {"count": 14, "shortest_Å": 2.91, "mean_Å": 3.44}}, "charge_e": 0.72, "volume_Å³": 14.0, "moment_μB": 0.0, "atoms_near": "N -0.88 -2.19 -1.10; N 1.49 -1.17 -1.84; N -2.44 0.12 1.02; N -0.34 0.77 -2.57; N 2.63 0.60 0.59; N 1.62 -2.07 0.86; N -0.60 1.91 2.04; N 0.75 -0.10 2.80; W 1.35 1.69 1.95; W 2.67 0.31 -1.43; W -1.78 -0.67 -2.39; N -1.29 -2.53 1.36; W -2.67 -1.76 0.03; W -1.45 0.29 2.96; N 1.36 3.01 0.51; W 0.38 -2.21 2.53; W -2.36 2.19 1.21; W -1.02 2.53 -2.11; N -1.55 3.18 -0.29; W 0.15 -3.57 0.17"}, "host_atoms_displaced_over_1_Å_at_the_start": {"N": 4, "W": 1}, "rise_in_the_cell's_pressure_on_insertion_GPa": 5.16, "estimated_change_at_a_relaxed_volume_eV": {"solution_energy": -0.38, "barrier": -0.81}, "at_the_top": {"neighbours": {"N": {"count": 5, "shortest_Å": 2.16, "mean_Å": 2.46}, "W": {"count": 12, "shortest_Å": 2.47, "mean_Å": 3.33}}, "charge_e": 0.59, "volume_Å³": 13.0, "moment_μB": 0.0}, "moving_most_across_the_top": "the guest", "at_the_end": {"neighbours": {"N": {"count": 5, "shortest_Å": 2.28, "mean_Å": 2.46}, "W": {"count": 12, "shortest_Å": 2.54, "mean_Å": 3.24}}, "charge_e": 0.58, "volume_Å³": 12.1, "moment_μB": 0.0}, "jump_Å": 3.76, "neighbours_left_behind": 18, "other_atoms_that_moved_over_1_Å": ["N 1.4"], "band": [[0.0, 0.0], [0.1, 0.14], [0.1, 0.55], [0.1, 0.49], [0.5, 0.67], [1.1, 1.93], [2.0, 4.62], [2.8, 5.79], [3.5, 5.45], [3.7, 5.4], [3.8, 5.41]], "band's_warnings": ["neb_end_point"], "other_bands'_tops_eV": ["6.53"], "moved_with_spin": false, "rise_in_the_cell's_pressure_from_start_to_top_GPa": 3.79}}, {"cell": 2, "solution_energy_eV": {"r²SCAN": 2.96, "PBEsol": 3.29, "RPBE": 3.21}, "barrier_eV": {"r²SCAN": 3.99, "PBEsol": 3.69, "RPBE": 3.83}, "top_over_the_element_eV": {"r²SCAN": 6.95, "PBEsol": 6.99, "RPBE": 7.04}, "end_over_start_eV": {"r²SCAN": 3.46, "PBEsol": 3.08, "RPBE": 3.54}, "log10_of_the_hop's_rate_per_s": {"100 °C": {"r²SCAN": -40.9, "PBEsol": -37.0, "RPBE": -38.9, "spread": 3.9}, "400 °C": {"r²SCAN": -16.7, "PBEsol": -14.5, "RPBE": -15.5, "spread": 2.2}}, "host_settled_in_another_run_by_eV": {"r²SCAN": 0.26}, "in_r²SCAN": {"start's_distance_from_the_void_Å": 1.5, "at_the_start": {"neighbours": {"N": {"count": 7, "shortest_Å": 2.49, "mean_Å": 2.78}, "W": {"count": 11, "shortest_Å": 2.76, "mean_Å": 3.37}}, "charge_e": 0.68, "volume_Å³": 14.2, "moment_μB": 0.0}, "host_atoms_displaced_over_1_Å_at_the_start": {"N": 2, "W": 2}, "rise_in_the_cell's_pressure_on_insertion_GPa": 7.17, "estimated_change_at_a_relaxed_volume_eV": {"solution_energy": -0.89, "barrier": 0.08}, "at_the_top": {"neighbours": {"N": {"count": 4, "shortest_Å": 2.3, "mean_Å": 2.57}, "W": {"count": 15, "shortest_Å": 2.45, "mean_Å": 3.39}}, "charge_e": 0.49, "volume_Å³": 13.0, "moment_μB": 0.0, "atoms_near": "N -1.25 -0.51 -1.86; N -0.32 0.47 2.25; W 1.40 1.55 1.28; W 0.72 0.04 -2.45; W -1.80 -1.86 -0.31; N 1.86 -1.99 0.17; N -2.25 -0.90 1.62; W -0.57 -1.60 2.58; W 2.40 -0.92 1.75; W -2.31 1.07 2.15; W 1.63 -2.45 -1.70; W 1.57 2.88 -0.94; N 2.69 -0.61 -2.17; N -3.25 1.39 0.36; W -2.42 2.39 -1.11"}, "moving_most_across_the_top": "the guest", "at_the_end": {"neighbours": {"N": {"count": 4, "shortest_Å": 2.35, "mean_Å": 2.47}, "W": {"count": 13, "shortest_Å": 2.49, "mean_Å": 3.2}}, "charge_e": 0.46, "volume_Å³": 11.9, "moment_μB": 0.0}, "jump_Å": 2.59, "neighbours_left_behind": 9, "other_atoms_that_moved_over_1_Å": ["W 1.9", "N 1.4", "N 1.1"], "band": [[0.0, 0.0], [0.2, 0.3], [0.3, 0.67], [0.4, 0.69], [0.4, 1.42], [0.7, 2.39], [1.3, 3.51], [1.9, 4.02], [2.3, 3.93], [2.5, 3.76], [2.6, 3.62]], "proposed_paths_that_gave_no_band": 1, "moved_with_spin": false, "rise_in_the_cell's_pressure_from_start_to_top_GPa": -0.34}}, {"cell": 3, "no_barrier": "The search confirmed no path to another well. That sets no bound on its barrier.", "solution_energy_eV": {"r²SCAN": 2.07, "PBEsol": 1.99, "RPBE": 2.54}, "in_r²SCAN": {"start's_distance_from_the_void_Å": 1.1, "at_the_start": {"neighbours": {"N": {"count": 6, "shortest_Å": 2.39, "mean_Å": 2.67}, "W": {"count": 16, "shortest_Å": 2.85, "mean_Å": 3.55}}, "charge_e": 0.7, "volume_Å³": 14.0, "moment_μB": 0.0}, "host_atoms_displaced_over_1_Å_at_the_start": {"N": 1, "W": 1}, "rise_in_the_cell's_pressure_on_insertion_GPa": 3.36, "estimated_change_at_a_relaxed_volume_eV": {"solution_energy": -0.19}}}, {"cell": 3, "took_the_site_of_a_host_atom": "W", "no_barrier": "The search confirmed no path to another well. That sets no bound on its barrier.", "solution_energy_eV": {"r²SCAN": 0.12, "PBEsol": 0.28, "RPBE": 0.64}, "in_r²SCAN": {"start's_distance_from_the_void_Å": 1.7, "at_the_start": {"neighbours": {"N": {"count": 4, "shortest_Å": 2.57, "mean_Å": 2.64}, "W": {"count": 14, "shortest_Å": 2.81, "mean_Å": 3.47}}, "charge_e": 0.68, "volume_Å³": 15.1, "moment_μB": 0.0, "atoms_near": "N 0.04 -0.38 2.54; N 2.27 -1.15 0.36; N 1.04 0.12 -2.43; N -2.45 -0.53 1.18; W -2.57 -0.65 -0.93; W 0.56 1.51 2.74; W 2.84 -0.16 -1.50; W 1.07 2.10 -2.21; W 1.84 -1.23 2.38; N 0.51 -3.23 0.07; N -1.57 -1.48 -2.52; W -1.45 -1.67 2.54; W -0.70 0.19 -3.45; W 2.62 2.39 0.05; W 0.10 3.56 -0.06; W -0.91 -3.21 -1.31"}, "host_atoms_displaced_over_1_Å_at_the_start": {"N": 13, "W": 10}, "rise_in_the_cell's_pressure_on_insertion_GPa": 4.09, "estimated_change_at_a_relaxed_volume_eV": {"solution_energy": -0.28}}}], "run_times": ["a search for paths on the learned potential PET-MAD-S 1.6 (109 atoms): 3,109 s on 16 vCPUs (AMD EPYC).", "r²SCAN relaxations and elastic bands in our DFT code, for a guest in a void, 6 runs (109 atoms): 71 to 2,536 s each on 16 vCPUs (AMD EPYC, Intel Xeon).", "searches for saddles and their ends with a learned potential, and not DFT, 7 runs (109 atoms): 8 to 47 s each on one shared H100.", "r²SCAN relaxations and elastic bands in our DFT code, for a guest in a void, 4 runs (109 atoms): 24 to 74 s each on one H100.", "searches for lower electronic states, and single points in r²SCAN, PBEsol and RPBE, in our DFT code, 6 runs (109 atoms): 36 to 100 s each on one H100.", "a search for paths on the learned potential PET-MAD-S 1.6, 4 runs (109 atoms): 870 to 1,446 s each on 4 vCPUs (AMD EPYC).", "r²SCAN relaxation of an element's crystal in our DFT code (1 atoms): 8 s on 8 vCPUs (AMD EPYC).", "PBEsol relaxation of an element's crystal in our DFT code (1 atoms): 7 s on 8 vCPUs (AMD EPYC).", "RPBE relaxation of an element's crystal in our DFT code (1 atoms): 8 s on 8 vCPUs (AMD EPYC).", "searches for lower electronic states, and single points in r²SCAN, PBEsol and RPBE, in our DFT code, 3 runs (108 atoms): 32 to 42 s each on one H200."]}